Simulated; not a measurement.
{"formula": "TlUGeO5", "space_group": "C2/c", "property": "refractive index and optical absorption", "method": {"name": "r²SCAN+U by independent particles, moved to HSE06's gap, without excitons, local fields, phonons or spin–orbit coupling", "program": "dft", "known_error": "We have no test on magnets, and in our tests on 54 other crystals with direct gaps over 1.2 eV, it missed the refractive index measured below the gap by 3% on average."}, "notes": ["In a magnet one shift for all transitions is crude, and those within an ion's own shell, which colour many such crystals, are missing. With Tl and uranium, spin–orbit coupling could lower the edge by anything from almost nothing to about 1.2 eV, and no value from this spectrum is corrected for that. If p, d or f levels of Tl and uranium form a band edge, spin–orbit coupling mixes them, which can brighten a weak or forbidden transition, though not one that parity forbids, and can shrink the spread between polarisations. r²SCAN+U misplaces the f levels of uranium, so the transitions from or to them are unreliable.", "Spin–orbit coupling, which is left out, splits a partly filled f shell, and may change the gap and this spectrum markedly.", "The onsets share the error of HSE06's gap. We have no test on such magnets, and in our tests on four magnetic dioxides of actinides HSE06 missed the measured gap by 0.3 eV on average.", "Coordinates of k are in the reciprocal axes of the conventional cell.", "The remaining notes are on the crystal's structure and ground state.", "The ground state's moments on uranium are the spins alone, without the orbital moments that spin–orbit coupling brings. The real moments on uranium, and their order, may be quite different, or they may vanish.", "In our tests on UO₂, CeO₂ and CeF₃, the gap in r²SCAN+U was about 1 to 3 eV too narrow (against the measured gaps in Chen and Kaltsoyannis, J. Phys. Chem. C 126, 11426, 2022; Lukens et al., Chemical Science, 2023; and Itoh et al., Journal of Luminescence, 2009).", "With spin–orbit coupling a gap in r²SCAN+U is usually too narrow, so it needn't be nearer the real one than the gap without.", "r²SCAN+U can choose the wrong magnetic order, or give one to a crystal that really has none."], "values": {"refractive_index_at_long_wavelengths": 2.01, "electronic_permittivity": 4.06, "refractive_index_at_589_nm": 2.07, "refractive_index_at_589_nm_by_polarisation": {"at 11° from a": 2.04, "along b": 2.08, "at 14° from c": 2.08}, "birefringence_at_long_wavelengths": 0.04, "birefringence_at_589_nm": 0.042, "abbe_number": 26, "onset_of_direct_absorption_at_1_per_μm_eV": 3.92, "onset_above_band_gap_eV": 0.4, "onset_of_direct_absorption_at_10_per_μm_eV": 5.04, "direct_absorption_at_589_nm_per_μm": 0, "efficiency_of_an_ideal_solar_cell_0.5_μm_thick_by_direct_absorption_percent": 0.2}, "structure": {"cell": {"a": 7.443, "b": 9.814, "c": 8.027, "beta": 115.9}, "sites": [["Tl", "4e", 0, 0.3325, 0.25], ["U", "4a", 0, 0, 0], ["Ge", "4e", 0, 0.6887, 0.25], ["O", "4e", 0, 0.0605, 0.25], ["O", "8f", 0.0818, 0.2054, 0.6183], ["O", "8f", 0.1965, 0.419, 0.8933]], "relaxed_in": "r²SCAN+U (U = 1 eV on uranium)", "starting_structure": "a calculated one from the Alexandria database"}, "ground_state": {"method": "r²SCAN+U", "program": "dft", "energy_above_hull_meV_per_atom": 24, "magnetic_order": "antiferromagnetic"}, "notes_on_the_results": {"notes": ["Every transition is moved up by 1.10 eV, which makes the least direct gap 3.53 eV, as in HSE06. That is also its band gap, to within 0.02 eV.", "The transition across r²SCAN+U's least direct gap, at the zone-boundary point k = (0.5, 0.5, 0), is forbidden or nearly so: its Kane energy 2|p|²/m is under 0.01 eV. The first transition at that point whose mean Kane energy is 1 eV or more lies 2.09 eV higher.", "Direct absorption that is under 1 per μm, but can still matter in a thick piece, begins at the least direct gap of 3.53 eV.", "Some polarisation reaches 1 per μm at 3.90 eV, and at 4.14 eV all of them do, a spread of 0.23 eV. The first polarisation lies at 6° from a and the last at 12° from c, 70° apart.", "Up to 11 eV, the mean ε₂, smoothed by 0.1 eV, has peaks of 4.4 at 6.2 eV, 5.2 at 8.1 eV and 4.8 at 9.2 eV."]}, "run_times": {"this_property": ["HSE06 single point with band energies, 2 runs (16 atoms, 30 k-points, spin-polarised): 7.5 min (bands at 5 k-points) and 7.8 min (bands at 8 k-points) on 16 vCPUs (Intel Xeon).", "PBEsol+U single point, 2 runs (16 atoms, 12 k-points, spin-polarised): 16 to 23 s each on 4 vCPUs (Intel Xeon).", "PBEsol+U search for the lowest filling of the orbitals (16 atoms, 12 k-points, spin-polarised, light settings): 57 s on 4 vCPUs (Intel Xeon).", "r²SCAN+U single point with independent-particle optics, 2 runs (16 atoms, 180 k-points, spin-polarised): 1.9 min (1 k-point for the optics, 49 empty bands) and 32 min (78 empty bands, k·p interpolation between the k-points) on 16 vCPUs (Intel Xeon).", "Together these used 13 vCPU-hours."]}}